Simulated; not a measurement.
{"formula": "In(NO3)3", "space_group": "Cc", "property": "elastic stiffness", "method": {"name": "r²SCAN, from the stresses under strains of about 1% with the atoms relaxed, at 0 K", "program": "dft", "known_error": "In our tests of r²SCAN on semiconductors and insulators without moments, the bulk modulus was typically 6% from the measured one (167 crystals), and the shear modulus 4%, mostly too high (57)."}, "notes": ["The constants are the independent ones, in Voigt's notation, with x along a and y in the plane of a and b.", "The first three moduli are a polycrystal's, as Hill's means of Reuss's and Voigt's bounds, and they give the sound speeds and the Debye temperature. The hydrostatic bulk modulus is a single crystal's, in the limit of zero pressure. The minimum conductivity is Cahill's estimate of what vibrations alone would carry in the same solid fully disordered, at high temperature, and isn't the crystal's.", "An elastically stable crystal can still have unstable vibrations.", "The remaining notes are on the crystal's structure and ground state.", "The gap in r²SCAN is typically 20 to 30% too narrow, by our tests."], "caution": "Some of these results are doubtful; see the notes after them.", "structure": {"cell": {"a": 13.713, "b": 7.641, "c": 8.842, "beta": 122.23}, "sites": [["In", "4a", 0, 0.2292, 0], ["N", "4a", 0.0294, 0.4918, 0.7616], ["N", "4a", 0.2309, 0.162, 0.1845], ["N", "4a", 0.4321, 0.4388, 0.6996], ["O", "4a", 0.0424, 0.3321, 0.8116], ["O", "4a", 0.0559, 0.3864, 0.3635], ["O", "4a", 0.1615, 0.0593, 0.0649], ["O", "4a", 0.1908, 0.2958, 0.2156], ["O", "4a", 0.3361, 0.1312, 0.2678], ["O", "4a", 0.3648, 0.3312, 0.5858], ["O", "4a", 0.4074, 0.5103, 0.8023], ["O", "4a", 0.4879, 0.0118, 0.5952], ["O", "4a", 0.5246, 0.4723, 0.7075]], "relaxed_in": "r²SCAN", "starting_structure": "a calculated one from the Alexandria database"}, "values": {"bulk_modulus_GPa": 12.2, "shear_modulus_GPa": 9.4, "young_modulus_GPa": 22.4, "poisson_ratio": 0.19, "elastically_stable": true, "elastic_constants_GPa": {"C11": 19.1, "C12": 2.1, "C13": 11.0, "C22": 24.5, "C23": 9.5, "C33": 28.6, "C44": 15.3, "C55": 13.5, "C66": 10.5, "C15": 2.1, "C25": -7.9, "C35": -0.5, "C46": -7.9}, "density_g_per_cm3": 2.55, "hydrostatic_bulk_modulus_GPa": 11.3, "bulk_modulus_bounds_GPa": [11.3, 13.0], "shear_modulus_bounds_GPa": [7.6, 11.2], "universal_anisotropy_index": 2.5, "bulk_over_shear_modulus": 1.3, "young_moduli_along_x_y_z_GPa": [14.5, 16.9, 19.3], "linear_compressibilities_along_x_y_z_per_TPa": [43.0, 40.7, 5.22], "longitudinal_sound_speed_km_per_s": 3.11, "transverse_sound_speed_km_per_s": 1.92, "mean_sound_speed_km_per_s": 2.12, "debye_temperature_K": 255, "minimum_lattice_thermal_conductivity_W_per_m_K": 0.63}, "ground_state": {"method": "r²SCAN", "program": "dft", "energy_above_hull_meV_per_atom": 0, "magnetic_order": "none"}, "notes_on_the_results": {"notes": ["The crystal is so anisotropic that its polycrystal's shear modulus, and what follows from that, is only a rough guide.", "The remaining notes are on the crystal's structure and ground state.", "The crystal's relaxation moved far from the starting structure."]}, "run_times": {"this_property": ["r²SCAN relaxation in a fixed cell for the elastic constants, 9 runs (26 atoms, 48 k-points): from 23 s (4 steps) to 63 s (7 steps) on 16 vCPUs (AMD EPYC), summing to 7.3 min."]}}